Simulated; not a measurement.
{"formula": "Pb5Cu2Cl12", "space_group": "C2/m", "property": "orbital make-up of the electronic states", "method": {"name": "r²SCAN+rVV10, with Löwdin's projections of the states", "program": "our DFT code", "known_error": "In our tests on 61 crystals, our DFT code and VASP agreed within 0.05 eV on a centre and 1 point on a share nine times in ten, but another choice of orbitals often changes a share by 10 to 60% of itself, and typically moves a centre by 0.1 eV, or by 0.3 for an early metal's d and 0.7 for a metal's p."}, "notes": ["Our DFT code projects the states on free atoms' orbitals, made orthogonal by Löwdin's method, and our own script averages over energy, so counts and shares are approximate.", "A shell's centre is the mean energy of the middle 80% of its filled states, over all its element's atoms, and its marks are the means around their 10% and 90% points. Its count includes its share of the bonds, so a formally empty shell has one too.", "Energies are from the valence-band top, and states are counted down to −12 eV, or −17 for Pb 6s, Pb 6p and Cl 3p. A shell may have gaps between its marks, so its centre is a mean and needn't be a level. Weight in a distant band can pull a mark far out, and the centre too.", "The shares of the highest filled and the lowest empty state are means over any states that are degenerate with them. Those within 0.3 eV can differ, since a flatter band nearby can outweigh that state.", "The rest of the states lies in shells that aren't named, such as most elements' outer s, or in no orbital, as between the atoms. Most metals' empty p shells aren't projected on, so their neighbours' counts and shares take in part of that weight.", "These states are calculated without spin–orbit coupling, which would split Pb 6p.", "The remaining notes are on the crystal's structure and ground state.", "r²SCAN binds monovalent Cu in halides too weakly against divalent Cu and the metal, by 0.3 to 0.5 eV for each Cu atom in our tests against measurement. So it makes the real CuCl, CuBr and CuI unstable, and halides with less Cu too stable.", "r²SCAN+rVV10 puts Cu's and Ag's filled d levels too high, so such a compound's gap is typically 1 to 2 eV too narrow, and can close.", "With spin–orbit coupling a gap in r²SCAN+rVV10 is usually too narrow, so it needn't be nearer the real one than the gap without."], "values": {"filled_shells": {"Pb 6s": {"electrons_per_atom": 2.0, "centre_eV": -7.99, "lower_mark_eV": -9.7, "upper_mark_eV": -2.8}, "Pb 6p": {"electrons_per_atom": 1.2, "centre_eV": null, "lower_mark_eV": null, "upper_mark_eV": -3.1}, "Cu 3d": {"electrons_per_atom": 9.8, "centre_eV": -0.77, "lower_mark_eV": -2.9, "upper_mark_eV": -0.1}, "Cl 3p": {"electrons_per_atom": 5.5, "centre_eV": -3.99, "lower_mark_eV": -5.6, "upper_mark_eV": -2.6}}, "shares_within_0.3_eV_of_the_valence_band_top_percent": {"Cu 3d": 75, "Cl 3p": 20, "Pb 6p": 2, "Pb 6s": 1, "the rest": 3}, "shares_within_0.3_eV_of_the_conduction_band_bottom_percent": {"Pb 6p": 78, "Cl 3p": 7, "Cu 3d": 1, "the rest": 13}, "shares_of_the_highest_filled_state_percent": {"Cu 3d": 74, "Cl 3p": 23, "the rest": 2}, "shares_of_the_lowest_empty_state_percent": {"Pb 6p": 77, "Cl 3p": 8, "Cu 3d": 1, "the rest": 13}}, "structure": {"cell": {"a": 15.402, "b": 7.526, "c": 9.338, "beta": 107.87}, "sites": [["Pb", "2a", 0, 0, 0], ["Pb", "4i", 0.3121, 0, 0.6563], ["Pb", "4i", 0.3186, 0, 0.1603], ["Cu", "4h", 0, 0.179, 0.5], ["Cl", "4i", 0.0064, 0, 0.7078], ["Cl", "4i", 0.4963, 0, 0.7545], ["Cl", "8j", 0.1514, 0.2685, 0.5724], ["Cl", "8j", 0.1564, 0.2517, 0.0799]], "relaxed_in": "r²SCAN+rVV10", "starting_structure": "a calculated one from the Alexandria database"}, "ground_state": {"method": "r²SCAN+rVV10", "program": "our DFT code", "energy_above_hull_meV_per_atom": 74, "magnetic_order": "none"}, "notes_on_the_results": {"notes": ["Part of Pb 6p lies far down, among the s bands, which pull its lower mark down to −16.3 eV, and can pull its centre too, which comes out at −6.37 eV, so neither is given as a value."]}, "run_times": {"this_property": ["Our DFT code, r²SCAN+rVV10 single point with density of states (19 atoms, 48 k-points, 567-point k-mesh for the density of states): 88 s on 16 vCPUs (Intel Xeon)."]}}